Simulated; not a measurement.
{"material": "amorphous Si₇₈Y₂₂ oxynitride with 33% N", "family": "silicate glasses and oxynitrides", "design": {"base": "Si", "second": "Y", "second_percent": 22, "third": null, "third_percent": 0, "fourth": null, "fourth_percent": 0, "nitrogen": 33}, "nominal_atomic_percent": {"N": 20.42, "O": 41.45, "Si": 29.74, "Y": 8.39}, "method": "The learned potential PET-MAD-S 1.6 cooled 6 melts of about 100 atoms (starting temperature 3600 to 4300 K) at 80 to 95 K/ps, with its pressure corrected to DFT's, to 45% of their starting temperature, and then to 300 K in a few ps. r²SCAN+rVV10 then relaxed each glass's atoms and volume at 0 K. Springs kept the hot anions from pairing. So fast a quench leaves more disorder than a real glass has, and the composition may really crystallise or unmix. VASP then calculated the cells in r²SCAN+rVV10 at one k-point, without spin. A cell counts as relaxed if no force is over 0.15 eV/Å. A learned potential proposes how the ions follow a strain or a field, and directions in which it slides are pinned. That can leave one cell's modulus a fifth too high. The moduli are Voigt's averages, an upper bound. Neighbours are counted within 1.32 times the cation's usual distance to its three nearest anions, and their means are over the cations. The mean bond length averages each kind of bond's median. The formation energy is from the elements' crystals and molecules, whose runs had their own cutoff and k-meshes, with no correction. The electrons' responses are plain r²SCAN's. The spectrum is of independent electrons on a finer mesh, with the empty bands raised by HSE06's shift. Tauc's line is fitted where α is 30,000 to 200,000 per cm, and no gap is given where it ends well below the cells' lowest transitions. The index is at 633 nm, from ε∞ in a finite field, with that spectrum's dispersion.", "check_against_measurements": {"summary": "Against measurements on dense films and bulk glasses of oxides and oxynitrides, this method's mean error, and its root-mean-square error in a change, were: density 1% low and 5% (45 cases); Young's modulus 18% low and 21% (29 cases); index 1% high and 3% (34 cases); dielectric constant κ 3% low and 37% (76 cases); Tauc gap 13% low and 23% (31 cases, and 1 with no value). Over amorphous materials of all sorts, they were 1% high and 2% for 50 bond lengths, and 1% high and 13% for 53 coordination numbers. No formation energy or thermal conductivity was compared.", "properties": {"density": {"bar": "met", "least_change_taken_as_resolved": "12%"}, "Young's modulus": {"bar": "missed, with an error in a change of 21% (23% among films), against a bar of 11% and 64% for predicting no change", "least_change_taken_as_resolved": "26%"}, "refractive index": {"bar": "missed, with an error in a change of 4.1% among films, against a bar of 3.5% and 19% for predicting no change", "least_change_taken_as_resolved": "7%"}, "dielectric constant κ": {"bar": "missed, with an error in a change of 37% (45% among films), against a bar of 15% and 90% for predicting no change", "least_change_taken_as_resolved": "57%"}, "Tauc gap": {"bar": "missed, with an error in a change of 23%, against a bar of 9% and 39% for predicting no change", "least_change_taken_as_resolved": "26%"}, "mean bond length": {"bar": "missed, with an error in a change of 2.7% among films, against a bar of 2% and 22% for predicting no change", "least_change_taken_as_resolved": "4%"}, "mean coordination number": {"bar": "missed, with an error in a change of 13% (15% among films), against a bar of 10% and 69% for predicting no change", "least_change_taken_as_resolved": "17%"}}}, "density_g_per_cm3": {"mean": 3.301, "standard_error": 0.042, "cells": 6}, "youngs_modulus_gpa": {"mean": 123.281, "standard_error": 6.558, "cells": 6}, "refractive_index": {"mean": 1.807, "standard_error": 0.012, "cells": 4}, "static_dielectric_constant": {"mean": 9.204, "standard_error": 0.335, "cells": 4}, "tauc_gap_ev": {"mean": 5.194, "standard_error": 0.097, "cells": 4}, "mean_coordination": {"mean": 4.526, "standard_error": 0.035, "cells": 6}, "mean_bond_length_angstrom": {"mean": 1.88, "standard_error": 0.005, "cells": 6}, "formation_energy_ev_per_atom": {"mean": -2.468, "standard_error": 0.008, "cells": 6}, "reuss_lower_bound_on_youngs_modulus_gpa": 117.379, "neighbours": {"N": {"Si": {"number": 2.533, "median_distance_angstrom": 1.719}, "Y": {"number": 0.705, "median_distance_angstrom": 2.432}}, "O": {"Si": {"number": 1.649, "median_distance_angstrom": 1.638}, "Y": {"number": 0.919, "median_distance_angstrom": 2.324}}, "Si": {"N": {"number": 1.736, "median_distance_angstrom": 1.719}, "O": {"number": 2.298, "median_distance_angstrom": 1.638}}, "Y": {"N": {"number": 1.72, "median_distance_angstrom": 2.432}, "O": {"number": 4.56, "median_distance_angstrom": 2.324}}}, "spectrum": {"note": "Near and below the gap it includes the defect states that so fast a quench leaves.", "photon_energy_ev": [4.2, 4.7, 5.2, 5.7, 6.2, 6.7, 7.2, 7.7, 8.2], "epsilon_2": [0.0, 0.009, 0.046, 0.154, 0.45, 0.883, 1.339, 1.768, 2.32]}, "notes_on_the_results": {"remarks": ["HSE06's highest filled and lowest empty levels at Γ, which may be a defect's, lie 4.54, 4.88, 4.21, 5.15 eV apart in the cells. It puts the six levels on each side of the gap 1.01 eV further apart, on average, than r²SCAN does.", "Tauc's line is fitted to the cells' mean r²SCAN spectrum of independent electrons, raised by that much, where α is 30,000 to 200,000 cm⁻¹. α first reaches 10,000 cm⁻¹ at 5.45 eV and 100,000 cm⁻¹ at 6.50 eV.", "The cells' own indices are 1.825, 1.784, 1.791, 1.829, and those cells' mean density is 3.351 g/cm³."]}, "run_times": ["melt and quench on the learned potential PET-MAD-S 1.6 (with VASP's single points, to correct its pressure), 6 runs (97 to 102 atoms): 9,374 to 9,666 s each on 4 vCPUs (AMD EPYC).", "r²SCAN+rVV10 relaxation in VASP, 6 runs (97 to 102 atoms): 239 to 724 s each on 16 vCPUs (AMD EPYC).", "r²SCAN response to a field in VASP, 4 runs (97 to 102 atoms): 1,056 to 2,301 s each on 16 vCPUs (AMD EPYC).", "r²SCAN+rVV10 force constants in VASP, 4 runs (97 to 102 atoms): 328 to 2,088 s each on 16 vCPUs (AMD EPYC, Intel Xeon).", "r²SCAN+rVV10 elastic constants in VASP, 6 runs (97 to 102 atoms): 596 to 1,551 s each on 16 vCPUs (AMD EPYC).", "HSE06 levels in VASP, 4 runs (97 to 102 atoms): 140 to 243 s each on 16 vCPUs (AMD EPYC).", "r²SCAN optical spectrum in VASP, 4 runs (97 to 102 atoms): 489 to 835 s each on 16 vCPUs (AMD EPYC)."]}